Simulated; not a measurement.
{"formula": "La2Bi2Ti3O12", "space_group": "I4/mmm", "property": "Seebeck coefficient against doping and temperature", "of": {"carriers": "electrons"}, "method": {"name": "Boltzmann equation at a constant relaxation time, on HSE06's bands with spin–orbit coupling, as our own script fitted them to its levels and r²SCAN's", "program": "The DFT code and BoltzTraP2 26.3.1", "known_error": "In our only tests with gaps over 1 eV in r²SCAN, on three oxides and TiCoSb, whose gaps reach 2.2 eV, it fell short of all 14 measured coefficients, typically by a third."}, "notes": ["BoltzTraP2 interpolated the bands from 132 k-points that symmetry leaves distinct, and misses further points near the edges by about 2 meV.", "Each mass is that of one parabolic band with as many electrons and the same conductivity or Seebeck coefficient.", "While one sign of carrier conducts, the coefficient depends on how the relaxation time changes with energy, and not on its length. The second set of values has scattering in proportion to the density of states, which in doped crystals missed measurements by more, nearly always falling short, and sometimes had the wrong sign.", "The highest power factor is sought among the dopings of 10¹⁷ to 10²¹ per cm³ that give the coefficient the carriers' own sign, and leave the Fermi level within 0.5 eV of the gap.", "Doping only moves the Fermi level in the static crystal's bands, which is crude at 10²¹ per cm³. Phonon drag and polarons are left out, and whether the crystal can be so doped or so heated isn't calculated."], "caution": "Some of these results are doubtful; see the notes after them.", "values": {"net_doping_per_cm3": [1e+18, 1e+19, 1e+20, 1e+21], "seebeck_coefficient_microvolt_per_K": {"300 K": [-579, -381, -183, -22], "600 K": [-632, -434, -232, -50], "900 K": [-662, -464, -264, -81]}, "seebeck_coefficient_with_scattering_by_density_of_states_microvolt_per_K": {"300 K": [-558, -361, -170, -6], "600 K": [-617, -419, -219, -21], "900 K": [-642, -444, -243, -37]}, "seebeck_coefficient_by_axis_microvolt_per_K": {"a": {"300 K": [-581, -383, -184, -22], "600 K": [-633, -434, -233, -50], "900 K": [-662, -464, -264, -81]}, "c": {"300 K": [-436, -237, -42, -37], "600 K": [-501, -303, -107, -80], "900 K": [-553, -355, -164, -114]}}, "conductivity_over_relaxation_time_1e18_per_ohm_m_s": {"300 K": [0.03, 0.31, 3.5, 40], "600 K": [0.037, 0.38, 3.9, 38], "900 K": [0.039, 0.39, 4.0, 37]}, "conductivity_over_relaxation_time_by_axis_1e18_per_ohm_m_s": {"a": {"300 K": [0.045, 0.46, 5.3, 60], "600 K": [0.056, 0.56, 5.9, 58], "900 K": [0.058, 0.58, 5.9, 55]}, "c": {"300 K": [0.00084, 0.0078, 0.037, 0.055], "600 K": [0.00034, 0.0033, 0.022, 0.059], "900 K": [0.0002, 0.002, 0.015, 0.065]}}, "fermi_level_above_the_conduction_band_bottom_eV": {"300 K": [-0.1, -0.04, 0.03, 0.3], "600 K": [-0.25, -0.13, 0.0, 0.29], "900 K": [-0.42, -0.24, -0.05, 0.27]}, "conductivity_mass_in_electron_masses": {"300 K": [0.93, 0.92, 0.8, 0.71], "600 K": [0.76, 0.75, 0.72, 0.73], "900 K": [0.72, 0.72, 0.71, 0.77]}, "seebeck_mass_in_electron_masses": {"300 K": [1.9, 1.9, 1.8, 0.74], "600 K": [1.5, 1.5, 1.4, 0.84], "900 K": [1.2, 1.2, 1.2, 0.94]}, "highest_power_factor_over_relaxation_time_1e10_W_per_m_K2_s": {"300 K": 12, "600 K": 24, "900 K": 34}, "doping_at_that_power_factor_per_cm3": {"300 K": 1e+20, "600 K": 2e+20, "900 K": 3e+20}, "seebeck_coefficient_at_that_power_factor_microvolt_per_K": {"300 K": -152, "600 K": -170, "900 K": -170}, "gap_of_these_bands_eV": 3.59}, "structure": {"cell": {"a": 3.824, "c": 32.897}, "sites": [["La", "4e", 0, 0, 0.4342], ["Bi", "4e", 0, 0, 0.2883], ["Ti", "2a", 0, 0, 0], ["Ti", "4e", 0, 0, 0.1293], ["O", "4c", 0, 0.5, 0], ["O", "4d", 0, 0.5, 0.25], ["O", "4e", 0, 0, 0.0588], ["O", "4e", 0, 0, 0.183], ["O", "8g", 0, 0.5, 0.1164]], "relaxed_in": "r²SCAN", "starting_structure": "a calculated one from the Materials Project"}, "ground_state": {"method": "r²SCAN", "program": "dft", "energy_above_hull_meV_per_atom": 2, "magnetic_order": "none"}, "notes_on_the_results": {"notes": ["The bands are r²SCAN's, corrected by a fit to HSE06's own levels at 48 k-points. Near the edges the fit misses a point that is left out of it by about 20 meV, on average.", "The bands have a gap of 3.59 eV, against a gap of 2.59 eV in r²SCAN with spin–orbit coupling. HSE06 places f bands only roughly, so these results would be unreliable if the narrow f bands of La lay near a band edge, which this calculation doesn't tell.", "Within 0.3 eV of their bottom, the conduction bands have minima at the zone-boundary point k = (0, 0, 1) (one valley), at Γ (one valley, 0.02 eV higher) and at the zone-boundary point k = (0, 0, 1) (one valley, 0.08 eV higher). Here k is in the reciprocal axes of the conventional cell. Near the conduction band's bottom the fit misses one of HSE06's own levels by 86 meV, so a valley there may be only the fit's, and the electrons' masses and coefficients may be well off. Valleys with a barrier of under 15 meV between them count as one.", "The values without an axis are for grains of all orientations side by side. It can conduct under 5% as well along c as it does at best, so the coefficient there is of little use.", "The remaining notes are on the crystal's structure and ground state.", "Without spin–orbit coupling, a wide gap in r²SCAN of an oxide of Bi is typically within about 10% of the measured edge of absorption."]}, "run_times": {"this_property": ["r²SCAN+SOC single point with band energies, 6 runs (19 atoms, 49 k-points): from 9 s (bands at 8 k-points) to 21 s (bands at 54 k-points) on 16 vCPUs, summing to 96 s.", "Gaussian-process model of a hybrid's correction to the bands, 4 runs: 2 s each on 4 vCPUs (AMD EPYC), summing to 8 s.", "HSE06+SOC single point with band energies, 6 runs (19 atoms, 25 k-points, light settings): from 71 s to 2.1 min (both of those: bands at 6 k-points) on 32 vCPUs (Intel Xeon), summing to 9.6 min.", "BoltzTraP2, band interpolation and Boltzmann transport (19 atoms, 17 bands, 132 irreducible k-points): 6 s on 4 vCPUs (AMD EPYC).", "BoltzTraP2, band interpolation and search for valleys (19 atoms, 17 bands, 132 irreducible k-points): 4 s on 4 vCPUs (AMD EPYC).", "Together these used 5.6 vCPU-hours."]}}